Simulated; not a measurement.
{"formula": "CaMn3Br8", "space_group": "R-3m", "property": "effective masses", "method": {"name": "r²SCAN+U+rVV10 without spin–orbit coupling or phonons, as the bare bands' conductivity masses, averaged over each edge's carriers at 300 K", "program": "The DFT code and BoltzTraP2 26.3.1"}, "notes": ["A carrier's mass is the harmonic mean over directions.", "The distance to the next band is the least at one k-point, among the states within 0.1 eV of the edge.", "Spin–orbit coupling splits a degenerate valence top, and can make the holes' density-of-states mass lighter.", "The moments are held in their order, which a real crystal may have lost at 300 K. Another order, even of nearly the same energy, can halve or double a heavy mass.", "Values are capped at 50 mₑ. A heavier mass is only rough, and the interpolation's noise can make it far too light.", "These masses can depend strongly on the U, and with the same U two codes differed by a quarter in one of our tests. Real carriers in such a crystal may hop as small polarons, which are left out.", "The remaining notes are on the crystal's structure and ground state.", "In our tests on five chlorides and bromides, the gap in r²SCAN with a U was up to 1.5 eV too narrow.", "r²SCAN+U+rVV10 can choose the wrong magnetic order, or give one to a crystal that really has none."], "caution": "Some of these results are doubtful; see the notes after them.", "values": {"electron_mass_mₑ": 2.1, "electron_masses_by_direction_mₑ": {"in the ab plane": 1.4, "along c": "over 50"}, "electron_density_of_states_mass_mₑ": 4.1, "effective_density_of_conduction_states_at_300_K_per_cm3": 2.1e+20, "distance_to_the_next_conduction_band_of_its_spin_eV": 0.0, "hole_mass_mₑ": 3.4, "hole_masses_by_direction_mₑ": {"in the ab plane": 2.3, "along c": "over 50"}, "hole_density_of_states_mass_mₑ": 9.3, "effective_density_of_valence_states_at_300_K_per_cm3": 7.1e+20, "distance_to_the_next_valence_band_of_its_spin_eV": 0.0}, "structure": {"cell": {"a": 7.894, "c": 18.83}, "sites": [["Ca", "3a", 0, 0, 0], ["Mn", "9e", 0.5, 0, 0], ["Br", "6c", 0, 0, 0.2534], ["Br", "18h", 0.1584, 0.8416, 0.5849]], "relaxed_in": "r²SCAN+U+rVV10 (U = 1.7 eV on Mn)", "starting_structure": "a guess, made by putting other elements into another crystal's structure, and relaxing or resizing it with learned potentials"}, "ground_state": {"method": "r²SCAN+U+rVV10", "program": "dft", "energy_above_hull_meV_per_atom": 12, "magnetic_order": "antiferromagnetic"}, "notes_on_the_results": {"notes": ["Electrons: 1.38 mₑ in the ab plane and 210 along c, with a harmonic mean of 2.06. Their density-of-states mass, with all bands and valleys, is 4.10 mₑ. Two bands of one spin meet at the edge, to within 5 meV.", "Holes: 2.28 mₑ in the ab plane and 490 along c, with a harmonic mean of 3.42. Their density-of-states mass, with all bands and valleys, is 9.28 mₑ. Two bands of one spin meet at the edge, to within 5 meV.", "The magnetic cell is twice as large as the crystal's primitive cell. That folds the bands, so the next band can be the same one, brought from another wavevector.", "The remaining notes are on the crystal's structure and ground state.", "The crystal's relaxation began in space group C2/m with 12 atoms in the primitive cell, and ended within 0.03 Å of the higher symmetry of space group R-3m."], "on_the_method": {"known_error": "We have no test on magnets or on bands as narrow as its holes', whose masses depend strongly on the functional and the U, and whose real carriers often hop as small polarons."}}, "run_times": {"this_property": ["r²SCAN+U+rVV10 single point with band energies, 7 runs (24 atoms, 64 k-points, spin-polarised): from 33 s (bands at 25 k-points) to 3.2 min (bands at 160 k-points) on 16 vCPUs, summing to 10 min.", "BoltzTraP2, band interpolation and Boltzmann transport (24 atoms, 24 bands, 443 irreducible k-points): 7 s on 4 vCPUs (AMD EPYC).", "Together these used 2.7 vCPU-hours."]}}